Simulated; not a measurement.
{"formula": "Co5Mn3O16", "space_group": "Cm", "property": "orbital make-up of the electronic states", "method": {"name": "r²SCAN+U (U = 2.3 eV on Co and 1.7 eV on Mn), with Löwdin's projections of the states", "program": "our DFT code", "known_error": "In our tests on eleven compounds of Cr to Ni, VASP's U, which acts on other orbitals than our DFT code's, gave the d states 1 to 9 points more of the valence edge, in one made the lowest empty state another band's, and moved the d states' centre up by up to 0.4 eV and the anion's p down by up to 0.6 in the five where those were compared, while another choice of orbitals often changes a share by 10 to 60% of itself."}, "notes": ["Our DFT code projects the states on free atoms' orbitals, made orthogonal by Löwdin's method, and our own script averages over energy, so counts and shares are approximate.", "A shell's centre is the mean energy of the middle 80% of its filled states, over all its element's atoms, and its marks are the means around their 10% and 90% points. Its count includes its share of the bonds, so a formally empty shell has one too.", "What a shell has below the lowest energy that is counted, as in the 2s bands of N, O and F, is left out, so its count can be short.", "Energies are from the valence-band top, and states are counted down to −12 eV. A shell may have gaps between its marks, so its centre is a mean and needn't be a level. Weight in a distant band can pull a mark far out, and the centre too.", "The U lowers the filled states of the shell that it acts on and raises the empty ones, so these figures depend on its size.", "The shares of the highest filled and the lowest empty state are means over any states that are degenerate with them. Those within 0.3 eV can differ, since a flatter band nearby can outweigh that state.", "The rest of the states lies in shells that aren't named, such as most elements' outer s, or in no orbital, as between the atoms. Most metals' empty p shells aren't projected on, so their neighbours' counts and shares take in part of that weight.", "The remaining notes are on the crystal's structure and ground state.", "In our tests on oxides, the gap in r²SCAN with a U missed measured ones by 0.5 eV on average, and was about as often too wide as too narrow.", "r²SCAN+U can choose the wrong magnetic order, or give one to a crystal that really has none."], "caution": "The crystal's structure or ground state is in some doubt; see the notes after the results.", "structure": {"cell": {"a": 9.669, "b": 5.621, "c": 8.495, "beta": 90.85}, "sites": [["Co", "2a", 0, 0, 0], ["Co", "2a", 0.1664, 0, 0.2811], ["Co", "2a", 0.5014, 0, 0.7787], ["Co", "4b", 0.4177, 0.2485, 0.5015], ["Mn", "2a", 0.6663, 0, 0.5061], ["Mn", "4b", 0.2494, 0.2482, 0.006], ["O", "2a", 0.1675, 0, 0.8912], ["O", "2a", 0.3127, 0, 0.1402], ["O", "2a", 0.3566, 0, 0.6309], ["O", "2a", 0.5003, 0, 0.3909], ["O", "2a", 0.662, 0, 0.8952], ["O", "2a", 0.8341, 0, 0.1147], ["O", "2a", 0.8358, 0, 0.6141], ["O", "2a", 1.0018, 0, 0.3996], ["O", "4b", 0.0723, 0.2791, 0.6366], ["O", "4b", 0.0913, 0.2158, 0.136], ["O", "4b", 0.2514, 0.2484, 0.3961], ["O", "4b", 0.4175, 0.2515, 0.8956]], "relaxed_in": "r²SCAN+U (U = 2.3 eV on Co and 1.7 eV on Mn)", "starting_structure": "a calculated one from the Materials Project"}, "values": {"filled_shells": {"Co 3d": {"electrons_per_atom": 6.9, "centre_eV": -3.45, "lower_mark_eV": -6.0, "upper_mark_eV": -0.9}, "Mn 3d": {"electrons_per_atom": 4.8, "centre_eV": -3.86, "lower_mark_eV": -6.2, "upper_mark_eV": -1.3}, "O 2p": {"electrons_per_atom": 4.8, "centre_eV": -3.14, "lower_mark_eV": -5.9, "upper_mark_eV": -0.7}}, "shares_within_0.3_eV_of_the_valence_band_top_percent": {"O 2p": 73, "Co 3d": 20, "Mn 3d": 6, "the rest": 2}, "shares_within_0.3_eV_of_the_conduction_band_bottom_percent": {"Co 3d": 67, "O 2p": 28, "Mn 3d": 3, "the rest": 2}, "shares_of_the_highest_filled_state_percent": {"O 2p": 71, "Co 3d": 19, "Mn 3d": 9, "the rest": 1}, "shares_of_the_lowest_empty_state_percent": {"Co 3d": 69, "O 2p": 25, "Mn 3d": 4, "the rest": 2}}, "ground_state": {"method": "r²SCAN+U", "program": "our DFT code", "energy_above_hull_meV_per_atom": 150, "magnetic_order": "antiferromagnetic"}, "notes_on_the_results": {"notes": ["The remaining notes are on the crystal's structure and ground state.", "In rougher runs, whose k-points may differ, another magnetic order lies only 1.9 meV per Co or Mn atom above the one that is given, and has a gap in r²SCAN+U that is about 0.3 eV narrower.", "The electrons with a U may settle in several states, and this is the lowest that a search found in this cell."]}, "run_times": {"this_property": ["Our DFT code, r²SCAN+U single point with density of states (48 atoms, 45 k-points, 420-point k-mesh for the density of states, spin-polarised): 13 min on 16 vCPUs (AMD EPYC)."]}}